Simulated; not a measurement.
{"material": "amorphous Hf₄₆Al₂₉Ta₂₅ oxide", "nominal_atomic_percent": {"Al": 9.73, "Hf": 15.44, "O": 66.44, "Ta": 8.39}, "how_its_cells_were_made": "The learned potential PET-MAD-S 1.6 cooled 6 melts of about 99 atoms (starting temperature 3900 to 4500 K) at 87 to 99 K/ps, with its pressure corrected to DFT's, to 45% of their starting temperature, and then to 300 K in a few ps. VASP, in r²SCAN+rVV10 without spin, then relaxed each glass's atoms and volume at 0 K. Springs kept the hot anions from pairing. So fast a quench leaves more disorder than a real glass has, and the composition may really crystallise or unmix.", "cell": "Number 2 of 6. One cell's values scatter about the glass's.", "atoms_in_the_cell": {"Al": 9, "Hf": 15, "O": 66, "Ta": 9}, "structure": {"method": "A learned potential's quench, last relaxed in r²SCAN+rVV10 by our DFT code.", "cubic_cell_side_angstrom": 10.596, "positions_angstrom": {"Al": [[10.26, 10.23, 2.31], [6.78, 4.84, 7.87], [1.35, 1.67, 4.47], [0.23, 9.47, 5.06], [0.11, 7.31, 1.65], [1.21, 1.96, 1.67], [3.86, 1.86, 6.44], [8.02, 10.46, 4.07], [5.34, 9.01, 9.98]], "Hf": [[4.38, 9.01, 7.14], [10.17, 9.88, 9.81], [2.68, 7.47, 3.2], [6.98, 2.54, 5.04], [9.25, 6.71, 9.25], [2.43, 9.93, 1.13], [7.45, 8.02, 1.43], [4.25, 5.55, 5.91], [8.67, 5.36, 5.72], [7.96, 5.21, 2.19], [2.12, 7.63, 9.22], [9.79, 1.78, 6.59], [3.48, 1.24, 9.51], [0.76, 4.64, 4.05], [4.58, 0.48, 3.9]], "O": [[5.29, 7.3, 6.47], [7.0, 9.12, 3.22], [4.15, 4.03, 0.26], [2.45, 8.34, 7.19], [4.36, 2.18, 2.67], [6.64, 9.74, 0.46], [2.76, 5.76, 9.93], [8.18, 5.92, 7.68], [9.6, 9.58, 3.85], [1.03, 0.7, 3.0], [6.07, 9.54, 8.34], [7.48, 3.63, 8.99], [4.9, 2.56, 9.1], [2.28, 5.98, 4.91], [10.27, 8.22, 6.17], [5.98, 4.93, 1.22], [9.78, 10.52, 7.86], [0.52, 2.98, 5.37], [9.29, 4.72, 3.73], [3.71, 5.65, 2.24], [6.19, 1.87, 0.68], [2.96, 5.77, 7.48], [9.12, 6.95, 2.24], [5.38, 1.64, 5.67], [3.57, 9.61, 2.81], [7.6, 6.87, 5.13], [4.97, 9.51, 5.21], [0.02, 5.58, 5.85], [8.57, 1.31, 4.98], [2.99, 7.7, 0.92], [4.47, 7.07, 4.19], [9.02, 9.43, 1.06], [10.17, 2.6, 8.37], [0.14, 7.66, 10.48], [4.13, 10.19, 10.49], [3.66, 0.5, 7.6], [6.65, 3.84, 3.42], [1.65, 9.59, 9.64], [3.02, 1.35, 4.97], [7.97, 6.42, 0.18], [8.45, 3.46, 6.2], [4.16, 4.21, 4.4], [7.56, 9.48, 5.74], [1.09, 6.19, 2.62], [8.6, 8.68, 9.0], [5.4, 5.12, 9.02], [8.04, 3.63, 0.81], [4.13, 8.05, 9.0], [0.44, 0.28, 0.77], [2.64, 1.37, 0.79], [8.74, 1.07, 10.16], [3.76, 3.56, 6.93], [2.28, 2.85, 9.06], [0.56, 6.88, 8.14], [6.63, 6.7, 2.81], [5.62, 7.54, 0.42], [7.66, 1.16, 7.37], [0.98, 8.77, 2.17], [1.56, 3.12, 3.05], [0.1, 2.88, 0.72], [0.55, 0.48, 5.65], [6.17, 4.62, 6.23], [6.53, 0.94, 3.57], [10.05, 4.98, 9.79], [8.81, 0.87, 2.44], [1.66, 8.42, 4.71]], "Ta": [[4.79, 3.94, 2.73], [6.15, 3.54, 10.39], [1.18, 7.12, 6.29], [9.5, 3.24, 9.98], [7.85, 9.97, 7.53], [3.45, 4.24, 8.76], [7.66, 0.66, 1.0], [4.27, 6.15, 0.52], [6.19, 7.89, 4.53]]}}, "density": {"method": "The volume that VASP's r²SCAN+rVV10 gave after the learned potential's quench.", "known_error": "It was 4% from the measured density (root mean square) in 45 oxide glasses and dense films.", "g_per_cm3": 7.82}, "thermal_conductivity": {"method": "Calculated by the harmonic theory of Allen and Feldman, in r²SCAN+rVV10 without spin, by our plane-wave PAW DFT code. That relaxed the cell's atoms again at its volume, to 0.003 eV/Å, and found its force constants by perturbation theory, at 500 eV and Γ. They were interpolated to 4×4×4 wavevectors, with the long-ranged forces of the Born charges. A mode's diffusivity sums its couplings to the others by the heat flux, and we gave that sum's delta function a Gaussian's standard deviation of 1.3 meV, which is four spacings of the lower half of the modes. The modes have Bose–Einstein statistics, and the structure is frozen at every temperature. Anharmonicity, the long free paths of sound waves, any electrons' heat and a film's interfaces are left out.", "known_error": "It usually reads low, and it failed its check on films. For about 55 bulk oxide glasses at room temperature, it gave a median 0.8 of the measured value, and 0.65 to 1.1 for eight in ten. About a quarter of those were measured as diffusivities, which we multiplied by our own heat capacities. For 19 oxide and nitride films the median was 0.8 too, but that range was 0.5 to 1.6, and it predicted the changes between one laboratory's films no better than assuming none. In–Zn and In–Ga–Zn oxides read 0.45 to 0.75, and no oxide of Hf or Zr could be checked. Other temperatures are nearly unchecked, and the cold values can be much lower still, as Si₃N₄'s was at 100 K.", "cautions": ["Some of these results are doubtful; see the notes after them."], "at_300_k_w_per_m_k": 0.817, "along_x_y_and_z_at_300_k_w_per_m_k": [0.765, 0.831, 0.855], "by_temperature_w_per_m_k": {"100 K": 0.377, "150 K": 0.53, "200 K": 0.653, "250 K": 0.747, "300 K": 0.817, "400 K": 0.907, "500 K": 0.96, "600 K": 0.991}, "notes_on_the_results": {"cautions": ["In this cell, some interpolated modes away from Γ are imaginary, and are left out."]}}, "dielectric_response": {"method": "Perturbation theory in r²SCAN+rVV10 by our DFT code, on a shifted 2×2×2 mesh, with the ions' part from the harmonic modes at Γ. One soft mode can dominate that part in a cell.", "known_error": "These weren't themselves checked against measurements. In 356 oxide cells both constants were a median 2% above those of a method in VASP, whose static constant erred by about 25% against measured oxides. That one was 1.6 to 1.8 times too high for five of nine films with much La or Zr, and only 0.4 to 0.6 of the four highest measured constants, those of Nb₂O₅, SrTa₂O₆, LaLuO₃ and a bismuth borate.", "electronic_dielectric_constant": 4.09, "static_dielectric_constant": 17.9, "mean_born_charges_e": {"Al": 3.06, "Hf": 5.02, "O": -2.29, "Ta": 5.38}}, "run_times": ["r²SCAN+rVV10 relaxation, perturbation theory with a field and Allen–Feldman sums in our DFT code (99 atoms): 804 s on 16 vCPUs (AMD EPYC)."]}